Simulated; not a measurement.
{"formula": "Bi2SiO5", "space_group": "Cmc2_1", "property": "point defect", "of": {"defect": "Cl on O's site", "site": ["O", "8b", 0.2512, 0.4864, 0.2248]}, "method": {"name": "HSE06 supercell at one k-point, with the atoms held where r²SCAN left them after a search in PBEsol, and corrected for its size", "program": "VASP 6.6.1, with our DFT code for the band gap and the permittivities, and pydefect 0.10.1 for the correction", "known_error": "Twenty donors' levels were 0.13 eV from measured ones on average, but the eight deeper than 0.1 eV were 0.3 off and the worst 1.2."}, "notes": ["A DX centre isn't ruled out, since the search has missed that deep state of charge −1 in other such donors. Only the nearest neighbours are listed, so longer bonds may be left out.", "A shallow level's depth isn't the hybrid's own, since the model takes its mass and permittivity from the study in r²SCAN. In such a compound of Bi, HSE06's gap may be too wide as well as too narrow, and the levels' depths err with it.", "The remaining notes are on the crystal's structure and ground state.", "With spin–orbit coupling a gap in r²SCAN is usually too narrow, so it needn't be nearer the real one than the gap without."], "structure": {"cell": {"a": 15.236, "b": 5.49, "c": 5.34}, "sites": [["Bi", "8b", 0.1654, 0.2186, 0], ["Si", "4a", 0, 0.3223, 0.4382], ["O", "4a", 0, 0.4777, 0.7036], ["O", "8b", 0.0909, 0.1741, 0.4179], ["O", "8b", 0.2512, 0.4864, 0.2248]], "relaxed_in": "r²SCAN", "starting_structure": "a calculated one from the Materials Project"}, "values": {"host_band_gap_eV": 4.02, "stable_charges": [1, 0], "further_charges_may_be_stable": true, "transition_levels": [{"charges": "+1/0", "above_valence_band_eV": 4.02, "below_conduction_band_eV": 0.0, "kind": "shallow donor"}]}, "ground_state": {"method": "r²SCAN", "program": "our DFT code", "energy_above_hull_meV_per_atom": 11, "magnetic_order": "none"}, "notes_on_the_results": {"notes": ["Charges from +1 to −1 were calculated, in a supercell of 64 atoms whose images lie 9.7 Å apart. There, at one mean-value k-point, away from Γ, VASP relaxed ten defect structures with PBEsol, and then, with r²SCAN, the best at each charge that the defect held. A relaxation stops, often at its first step in the second functional, once it is predicted to gain under 4 meV more in the first or 8 meV in the second, and that gain is counted. One that runs out of steps may have up to 50 meV left. The size correction (after Kumagai and Oba) uses a static permittivity of 16 to 46 by axis. Of three sites it is on the one that is lowest at a charge of +1, by 0.15 and 1.41 eV in PBEsol. Its other charges were started only there, and on another site its levels may differ.", "VASP then ran HSE06 on two of the defect's structures and on the perfect cell, with the atoms held. Those are the states that were stable in r²SCAN or might become so, and the hybrid hasn't tested any other charge. The valence-band top is the perfect cell's highest level, moved by r²SCAN's step from its k-point to the true top, and the gap of 4.0 eV is HSE06's by our DFT code. These values leave out spin–orbit coupling, which narrows the ground state's gap by 0.35 eV.", "As the Fermi level rises through the gap, the defect's charge goes from +1 to 0. (+1/0) is shallow: no deeper state of its electron was found, and a hydrogen-like model with a calculated band mass of 0.46 free-electron masses binds it by under 0.01 eV. No negative state was found to be stable in the gap (but no starting structure put a second electron into the first one's distortion).", "Counting from the valence-band top, the study from r²SCAN's energies, in the same gap, has (+1/0) at 3.82 eV. That study's energy at a charge of 0 isn't plain r²SCAN's, whose self-interaction tends to spread a carrier. The trapped electron's energy is taken from its orbital, as calculated in the same structure without that carrier.", "At a charge of +1, it has 4 Bi at 2.66 to 2.76 Å and 6 O at 2.72 to 3.22 Å, where O had 4 Bi at 2.16 to 2.55 Å and 6 O at 2.67 to 3.16 Å, and lies 0.3 Å off the site.", "The remaining notes are on the crystal's structure and ground state.", "Without spin–orbit coupling, a wide gap in r²SCAN of an oxide of Bi is typically within about 10% of the measured edge of absorption."]}, "run_times": {"this_property": ["Our DFT code, HSE06 single point (16 atoms, 24 k-points): 20 s on 16 vCPUs (AMD EPYC).", "Our DFT code, r²SCAN single point with band energies (16 atoms, 100 k-points, bands at 4 k-points): 19 s on 4 vCPUs (AMD EPYC).", "Our DFT code, r²SCAN DFPT Γ-point phonons, permittivity and Born charges with their ground state (16 atoms, 36 k-points, 36-point k-mesh for the density and further k-points of its own for the field's response): 72 s on 4 vCPUs (AMD EPYC 9R05).", "Our DFT code, r²SCAN DFPT Γ-point phonons with their ground state (16 atoms, 200 k-points): 54 s on 16 vCPUs (AMD EPYC).", "pydefect, finite-size charge corrections, 13 runs: 2 to 6 s each on 4 vCPUs, summing to 46 s.", "Its runs, timed or not, include those on the perfect crystal, and the semilocal search for the defect's structures."]}}